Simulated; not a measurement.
{"formula": "Rb4PtO4", "space_group": "C2/m", "property": "band gap", "method": {"name": "HSE06, without phonons or spin–orbit coupling", "program": "dft", "known_error": "In our one test on a magnet of a 4d or 5d metal HSE06's gap was about 2 eV wider than the measured one, and in 44 magnetic insulators of 3d metals it missed by 0.7 eV on average."}, "notes": ["Whether the gap is direct is judged in the zone of the magnetic cell, which is twice as large as the crystal's primitive cell and folds its bands.", "Spin–orbit coupling, which is left out, may change this gap.", "The remaining notes are on the crystal's structure and ground state.", "The magnetic orders were compared without spin–orbit coupling, which is strong on Pt, and can change which is lowest.", "r²SCAN can choose the wrong magnetic order, or give one to a crystal that really has none."], "caution": "Some of these results are doubtful; see the notes after them.", "structure": {"cell": {"a": 9.592, "b": 6.523, "c": 6.347, "beta": 105.81}, "sites": [["Rb", "4i", 0.189, 0, 0.5912], ["Rb", "4i", 0.3769, 0, 0.1451], ["Pt", "2a", 0, 0, 0], ["O", "8j", 0.1062, 0.21, 0.196]], "relaxed_in": "r²SCAN", "starting_structure": "a calculated one, made by putting other elements into a structure from the Materials Project or the Crystallography Open Database and relaxing it with the learned potential PET-OMat"}, "values": {"band_gap_eV": 1.49, "gap_type": "indirect, but nearly direct", "least_direct_gap_eV": 1.51, "band_gap_with_spin_orbit_eV": null, "sizes_of_the_largest_moments_within_atomic_spheres_μB": {"Pt": 0.71, "O": 0.35}}, "ground_state": {"method": "r²SCAN", "program": "dft", "energy_above_hull_meV_per_atom": 0, "band_gap_eV": 0.3, "band_gap_with_spin_orbit_eV": 0.35, "magnetic_order": "antiferromagnetic"}, "notes_on_the_results": {"notes": ["HSE06 can hold up moments and open a false gap in a compound of a 4d or 5d metal that is really a metal, as many ruthenates and molybdates are.", "HSE06 with spin–orbit coupling isn't set up here for magnets. The change that the coupling makes in r²SCAN would leave a gap of 1.53 eV, but what it does to this partly filled shell there needn't hold in HSE06.", "The remaining notes are on the crystal's structure and ground state.", "Learned potentials relaxed some other structures of this formula and put them higher, and DFT didn't calculate them, so one may still be lower.", "In its magnetic order, a distortion strains the crystal by up to 0.5% and shifts atoms by up to 0.04 Å, which is averaged out in the structure that is given."]}, "run_times": {"this_property": ["HSE06 single point with band energies (18 atoms, 24 k-points, bands at 4 k-points, spin-polarised): 31 s on 16 vCPUs (AMD EPYC)."]}}